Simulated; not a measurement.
{"formula": "La6IrIn3", "space_group": "Pnnm", "property": "Bader charges", "method": {"name": "r²SCAN, with Bader's analysis of the density", "program": "our DFT code", "known_error": "In our tests on over 100 crystals, our DFT code's and VASP's mean charges of an element differed by 0.01 e in the median, and by about 0.3 e at most, in perchlorates, where our DFT code's match a calculation with all the electrons."}, "notes": ["Sites are numbered by element in the order of the structure's list, and are given only where an element's atoms differ by 0.05 e or more.", "A Bader charge is not an oxidation state: in a salt it's usually smaller, and in an alloy it also counts how the atoms share the space.", "Our own script averages the atoms' charges, and gives any maximum of the density on a bond between two like atoms of a non-metal or metalloid to those atoms.", "Electrons between the atoms, as in an electride, count as an atom's unless the density has a maximum there.", "The values leave out spin–orbit coupling."], "values": {"mean_charges_e": {"La": 1.13, "Ir": -2.21, "In": -1.52}, "charges_of_unlike_sites_e": {"La1": 1.11, "La2": 1.16, "La3": 1.12}, "mean_basin_volumes_Å3": {"La": 26.8, "Ir": 32.2, "In": 40.8}}, "structure": {"cell": {"a": 9.432, "b": 11.824, "c": 5.658}, "sites": [["La", "4g", 0.0087, 0.235, 0], ["La", "4g", 0.3066, 0.9414, 0], ["La", "4g", 0.3482, 0.5666, 0], ["Ir", "2a", 0, 0, 0], ["In", "2c", 0, 0.5, 0], ["In", "4g", 0.3465, 0.2418, 0]], "relaxed_in": "r²SCAN", "starting_structure": "a calculated one from the Alexandria database"}, "ground_state": {"method": "r²SCAN", "program": "our DFT code", "energy_above_hull_meV_per_atom": 73, "magnetic_order": "none"}, "notes_on_the_results": {"notes": ["The remaining notes are on the crystal's structure and ground state.", "The crystal's relaxation began in space group P2_1/c with 20 atoms in the primitive cell, and ended within 0.03 Å of the higher symmetry of space group Pnnm."]}, "run_times": {"this_property": ["Our DFT code, r²SCAN single point with Bader charges (20 atoms, 144 k-points): 45 s on 16 vCPUs (Intel Xeon)."]}}